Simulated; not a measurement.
{"formula": "Ag2SO3", "space_group": "P2_1/c", "property": "point defect", "of": {"defect": "interstitial Ag"}, "method": {"name": "r²SCAN supercell at one k-point, searched from several starting structures in PBEsol, corrected for its size, and set against HSE06's band edges", "program": "VASP 6.6.1, with our DFT code for the band edges and the permittivity, and pydefect 0.10.1 for the correction"}, "notes": ["Charges from +3 to −3 were calculated, in a supercell of 96 atoms whose images lie 12.2 Å apart. There, at one mean-value k-point, away from Γ, VASP relaxed 13 defect structures with PBEsol, and then, with r²SCAN, the best at each charge that the defect held. A relaxation stops, often at its first step in the second functional, once it is predicted to gain under 4 meV more in the first or 8 meV in the second, and that gain is counted. One that runs out of steps may have up to 50 meV left. The size correction (after Kumagai and Oba) uses a static permittivity of 8.4 to 11.1 by axis.", "Each charge's spin was chosen at a k-point that splits degenerate levels, and in PBEsol unless another came close there, so a higher one may be the true one. Only its likeliest places were calculated, so a lower one may have been missed. Only the nearest neighbours are listed, so longer bonds may be left out.", "The remaining notes are on the crystal's structure and ground state.", "r²SCAN puts Cu's and Ag's filled d levels too high, so such a compound's gap is typically 0.8 to 1.5 eV too narrow, and can close."], "caution": "Some of these results are doubtful; see the notes after them.", "structure": {"cell": {"a": 4.603, "b": 8.01, "c": 10.276, "beta": 111.88}, "sites": [["Ag", "4e", 0.069, 0.0217, 0.2027], ["Ag", "4e", 0.3652, 0.1129, 0.5641], ["S", "4e", 0.313, 0.7076, 0.6201], ["O", "4e", 0.1644, 0.6238, 0.1281], ["O", "4e", 0.3086, 0.6944, 0.4721], ["O", "4e", 0.3462, 0.2196, 0.784]], "relaxed_in": "r²SCAN", "starting_structure": "a measured one from the Crystallography Open Database"}, "values": {"stable_charges": null, "transition_levels": null, "formation_energy_with_fermi_level_at_valence_band_top_eV": null, "formation_energy_with_fermi_level_in_mid_gap_eV": null}, "ground_state": {"method": "r²SCAN", "program": "our DFT code", "energy_above_hull_meV_per_atom": 97, "magnetic_order": "none"}, "notes_on_the_results": {"notes": ["The band edges are HSE06's, by our DFT code, 3.5 eV apart. Aligned by the mean electrostatic potential, HSE06's valence-band top lies 0.67 eV below r²SCAN's, and its conduction-band bottom 0.31 eV above r²SCAN's, whose gap is 2.54 eV with the supercell's settings. Unless it is said below, a deep level stays put while those edges move, so its depth changes by that edge's shift.", "The defect's levels aren't settled, since at a charge of −2 and −3 the whole cell rearranged. Started from the same rearrangement, the perfect supercell gains nothing that matters in PBEsol, so the rearrangement is the defect's own, and reaches too far for this cell.", "The study goes on without counting those runs of the defect, so none of the numbers below is settled. That leaves no calculated state at a charge of −2 and −3, though one there may be stable. It may lie far lower, so any formation energy below may be far too high, and any charge beyond those that were calculated is a guess. As the Fermi level rises through the gap, the defect's charge goes from +1 to −1. (+1/−1) lies 2.24 eV above the valence-band top and 1.27 eV below the conduction-band bottom. It takes more than one electron at once, but there the charge 0 lies 0.05 eV higher, so near that a negative U isn't shown. A missing state could only deepen the donor level.", "At a charge of +1, it has 3 O at 2.32 to 2.41 Å and 2 Ag at 2.69 Å, and one Ag atom has moved 1.3 Å away from it. At a charge of −1, it has 1 O at 2.23 Å and 1 Ag at 2.57 Å, and 3 O atoms have moved 0.9 to 1.2 Å off their sites.", "Formation energy, not settled: 2.01 eV with the Fermi level in mid-gap (0.26 eV at the valence-band top and 1.23 eV at the conduction-band bottom), under the conditions of growth that favour the defect most, with a chemical potential, counted from the element at 0 K, of −0.22 eV for Ag, in equilibrium with solid AgS₂ (structure by analogy), solid Ag₃SO₄ from our own calculations and solid Ag₂S₂O₇ from the Materials Project. These energies put the crystal 97 meV per atom above its competing phases of other formulas, so it is taken as level with them, which narrows the chemical potentials' range or fixes them.", "At a charge of −1 the defect can capture a hole from the valence-band top, which frees 2.20 eV. Its luminescence isn't settled, since its levels aren't, so these numbers are only for information. The atoms then rearrange, by 53.0 amu^½ Å in mass-weighted distance, and give 0.92 eV to phonons, so the emission peaks at 1.28 eV. Of that relaxation, 0.20 eV is the correction for the cell's size, mostly for the ions' polarisation beyond it. The motion and its forces are only those within the cell. An atom moves by 1.5 Å or more, so that distance is too long if a like site lies nearer. By the forces that set off that motion, the phonons' mean energy is 21 meV, and so the Huang–Rhys factor is 43. That makes the band 0.33 eV wide at half its height in the cold, and 0.53 eV at 300 K. The two states' parabolas cross 0.44 eV up, which is the classical barrier to capture without light. Any error in HSE06's gap passes into these energies. This capture is at the level (0/−1), 2.20 eV above the valence-band top and 1.31 eV below the conduction-band bottom. That isn't among the levels above, since the state at a charge of 0 misses being stable by 0.05 eV where it comes nearest. In that state, with one unpaired electron and 60% of the atoms' spin on four Ag and two O, it has 2 O at 2.25 to 2.31 Å and 2 Ag at 2.66 Å, and one O atom has moved 0.9 Å away from it.", "At a charge of −2 and −3 at least one starting structure didn't settle, or rearranged the whole cell, and is left out. Where Ag has a partly filled d or f shell, its levels are less sure, since r²SCAN misplaces such a shell.", "These further numbers aren't settled. States at a charge of −2 and −3 aren't counted, since the whole cell rearranged. If they are counted, then by r²SCAN's own states, at +1, 0, −1, −2 and −3, (−1/−3) lies 1.25 eV below the conduction-band bottom, and the uncounted state at a charge of −2 misses being stable by 0.17 eV."], "on_the_method": {"known_error": "This sort of defect wasn't checked systematically, but donors' levels deeper than 0.1 eV were 0.4 eV from measured ones on average, and anion vacancies' 0.6 eV; formation energies were 0.5 eV off for Schottky and Frenkel pairs, nearly all in halides, and a like calculation of neutral oxygen vacancies was 0.8 eV off."}}, "run_times": {"this_property": ["Our DFT code, r²SCAN single point (24 atoms, 36 k-points): 14 s on 4 vCPUs (AMD EPYC).", "Our DFT code, HSE06 single point with band energies (24 atoms, 45 k-points, bands at 3 k-points): 5.0 min on 16 vCPUs (AMD EPYC).", "Our DFT code, r²SCAN single point with band energies (24 atoms, 64 k-points, bands at 4 k-points): 10 s on 16 vCPUs (AMD EPYC).", "Our DFT code, r²SCAN DFPT Γ-point phonons, permittivity and Born charges with their ground state (24 atoms, 54 k-points, further k-points of its own for the field's response): 6 s on one H100 GPU.", "pydefect, finite-size charge corrections, 18 runs: 2 to 3 s each on 4 vCPUs, summing to 42 s.", "Its runs, timed or not, include those on the perfect crystal, and any on an element, but not those behind its hull of competing phases."]}}